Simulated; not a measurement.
{"formula": "Y4GeAs2Se", "space_group": "P2/m", "property": "band gap", "method": {"name": "HSE06, without phonons or spin–orbit coupling", "program": "dft", "known_error": "In our tests HSE06 closed several narrow gaps, of up to 0.3 eV, and an optical one of 0.75 eV. A zero can also be false where the real crystal has a lower symmetry."}, "notes": ["The calculation keeps the crystal's symmetry, so it could miss a gap that needs orbitals or charges to order, or atoms to pair."], "structure": {"cell": {"a": 7.139, "b": 4.112, "c": 7.153, "beta": 109.23}, "sites": [["Y", "2m", 0.2556, 0, 0.7599], ["Y", "2n", 0.2512, 0.5, 0.2463], ["Ge", "1a", 0, 0, 0], ["As", "1e", 0.5, 0.5, 0], ["As", "1g", 0.5, 0, 0.5], ["Se", "1f", 0, 0.5, 0.5]], "relaxed_in": "r²SCAN", "starting_structure": "a calculated one from the Alexandria database"}, "values": {"band_gap_eV": 0.0}, "ground_state": {"method": "r²SCAN", "program": "dft", "energy_above_hull_meV_per_atom": 12, "band_gap_eV": 0.0, "magnetic_order": "none"}, "run_times": {"this_property": ["HSE06 single point with band energies (8 atoms, 80 k-points, bands at 7 k-points): 22 s on 16 vCPUs (AMD EPYC)."]}}